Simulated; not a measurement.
{"formula": "Ba2SnF8", "space_group": "C2/m", "property": "relaxed structure and formation energy", "method": {"name": "r²SCAN", "program": "dft", "known_error": "On oxides and halides in our tests, it missed measured formation enthalpies by 0.07 eV per atom and volumes by 1% on average. Its competing phases and elements may have used any of our builds. Put on one zero, their energies agreed within 0.13 meV per atom in nine of ten, but about one magnetic run in fifty ended in another state."}, "notes": ["The values with spin–orbit coupling rest on a further run, with no atom moved. All the others leave it out.", "The hull is built from a list of measured and predicted phases of these elements, in the same method. Most of those were relaxed by a learned potential and then loosely by DFT, which in a few left the potential's cell as it was.", "A label such as F1 counts that element's sites, in the structure's order.", "The formation energy is relative to bcc Ba, grey Sn and F₂ molecules.", "Our list of phases has no other structure of this formula, so none was compared.", "The gap of a halide in r²SCAN is typically 25 to 35% too narrow, by our tests."], "caution": "Some of these results are doubtful; see the notes after them.", "values": {"formation_energy_eV_per_atom": -3.557, "energy_above_hull_meV_per_atom": 35, "cohesive_energy_eV_per_atom": 4.86, "band_gap_eV": 5.4, "gap_is_direct": true, "least_direct_gap_eV": 5.4, "density_g_per_cm3": 4.48, "volume_Å3_per_atom": 18.37, "magnetic_order": "none", "formation_energy_with_spin_orbit_eV_per_atom": -3.554, "band_gap_with_spin_orbit_eV": 5.39, "least_direct_gap_with_spin_orbit_eV": 5.39, "dimensions_of_bonding": 3, "is_polar": false, "nearest_neighbours_Å": {"Sn–F": 1.94, "Ba–F": 2.56}, "neighbours": {"Ba": "8 F at 2.56 to 2.86 Å [BaF₈ triangular dodecahedron]", "Sn": "6 F (2 at 1.94 and 4 at 2.00 Å) [SnF₆ octahedron]", "F1": "1 Sn at 1.94 Å and 1 Ba at 2.66 Å", "F2": "3 Ba (1 at 2.56, 1 at 2.58 and 1 at 2.60 Å)", "F3": "1 Sn at 2.00 Å and 2 Ba at 2.72 and 2.86 Å"}, "shortest_distances_of_other_pairs_Å": {"Ba–Sn": 3.95}, "lowest_mixture_of_other_formulas": [{"formula": "BaSnF6", "space_group": "R-3", "share_of_atoms": 0.727, "formation_energy_eV_per_atom": -3.37, "structure_is_from": "the Materials Project"}, {"formula": "BaF2", "space_group": "Fm-3m", "share_of_atoms": 0.273, "formation_energy_eV_per_atom": -4.183, "structure_is_from": "the Materials Project"}], "energy_above_that_mixture_meV_per_atom": 35}, "structure": {"cell": {"a": 10.735, "b": 8.048, "c": 4.952, "beta": 109.13}, "sites": [["Ba", "4i", 0.3363, 0, 0.6409], ["Sn", "2a", 0, 0, 0], ["F", "4i", 0.1121, 0, 0.7611], ["F", "4i", 0.4111, 0, 0.1928], ["F", "8j", 0.1197, 0.1707, 0.2442]], "relaxed_in": "r²SCAN", "before_relaxation": {"source": "a calculated one from the Alexandria database", "space_group": "C2/m", "cell": {"a": 10.897, "b": 8.17, "c": 5.004, "beta": 109.14}, "sites": [["Ba", "4i", 0.3371, 0, 0.6431], ["Sn", "2a", 0, 0, 0], ["F", "4i", 0.1132, 0, 0.763], ["F", "4i", 0.4117, 0, 0.195], ["F", "8j", 0.12, 0.1709, 0.2461]]}}, "notes_on_the_results": {"notes": ["A learned potential took the relaxation's first steps, and DFT finished it. Its relaxation looked for no distortion of lower symmetry, except any that an order of spins or orbitals brings. A separate calculation of its harmonic phonons, in the same method, gave an imaginary mode. That may mean that the crystal would distort at 0 K. These values are for the structure as given.", "Through its 8 F, Ba shares edges with 4 Ba and 1 Sn, and corners with 2 Ba and 3 Sn. Through its 6 F, Sn shares edges with 2 Ba, and corners with 6 Ba.", "The relaxed crystal is itself among the listed phases, one from Alexandria.", "No moments survive from a start with parallel spins.", "The band gap is direct, at Γ. The valence bands are as high at the zone-boundary point k = (0.5, 0.5, 0), to within 0.01 eV. Here k is in the reciprocal axes of the conventional cell."]}, "run_times": {"relaxation_and_ground_state": ["The learned potential PET-MAD, first guess at the structure, which DFT may not use (11 atoms): 11 s on 4 vCPUs (AMD EPYC).", "r²SCAN single point, 3 runs (11 atoms): from 7 s (32 k-points) to 16 s (200 k-points) on 4 vCPUs (AMD EPYC), summing to 37 s.", "r²SCAN relaxation (11 atoms, 60 k-points, 5 steps): 20 s on 4 vCPUs (AMD EPYC).", "r²SCAN single point with band energies (11 atoms, 60 k-points, bands at 106 k-points): 10 s on 16 vCPUs (AMD EPYC).", "r²SCAN single point with band energies (11 atoms, 60 k-points, bands at 13 k-points): 9 s on 4 vCPUs (AMD EPYC).", "r²SCAN+SOC single point with band energies (11 atoms, 32 k-points, bands at 11 k-points): 7 s on 16 vCPUs (AMD EPYC).", "Together these used 9.7 vCPU-minutes."]}}